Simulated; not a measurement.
{"formula": "PuTiF6", "space_group": "P-1", "property": "relaxed structure and formation energy", "method": {"name": "r²SCAN+U (U = 1.4 eV on Ti)", "program": "dft", "known_error": "On oxides and halides with a U in our tests, it missed measured formation enthalpies by 0.03 eV per atom and volumes by 1% on average."}, "notes": ["A learned potential took the relaxation's first steps, and DFT finished it. No distortion of lower symmetry was looked for, except any that an order of spins or orbitals brings, so the crystal may be unstable against one.", "The values with spin–orbit coupling rest on a further run, with no atom moved and the spins started along c. All the others leave it out. With Pa to Cm we haven't tested the coupling's effect on the formation energy against measurement, and it can differ much between functionals and between programs.", "The hull is built from a list of measured and predicted phases of these elements, in the same method. Most of those were relaxed by a learned potential and then loosely by DFT, which in a few left the potential's cell as it was.", "The energies of the metals with a U, and of O₂, F₂ and Cl₂, each have a shift that is fitted to measured formation enthalpies.", "In our tests on fluorides of Cr and Co, the method favoured the metal's higher valence by about 0.2 eV per metal atom, which bears on the energy above the hull.", "The density takes Pu's mass number as 244.", "A label such as F1 counts that element's sites, in the structure's order.", "Our list of phases has no other structure of this formula, so none was compared.", "A partly filled 5f shell has several states in r²SCAN, and a calculation can end in one that is up to 0.1 eV per atom above the lowest, with another gap and another ranking of the magnetic orders.", "The moments on plutonium are the spins alone, without the orbital moment, which opposes the spin and is usually as large or larger. The real moments on plutonium, and their order, may be quite different, or they may vanish. With five 5f electrons plutonium's real moment is about 1 μB at most, and with six it is zero, so a larger spin here doesn't mean a larger real moment.", "Plutonium has no stable isotope, so this crystal is radioactive.", "With spin–orbit coupling a gap in r²SCAN+U is usually too narrow, so it needn't be nearer the real one than the gap without.", "r²SCAN+U can choose the wrong magnetic order, or give one to a crystal that really has none.", "With a U, an order of the d orbitals can distort a crystal far more than it really does."], "caution": "Some of these results are doubtful; see the notes after them.", "structure": {"cell": {"a": 5.319, "b": 5.347, "c": 6.021, "alpha": 116.16, "beta": 90.37, "gamma": 119.27}, "sites": [["Pu", "1a", 0, 0, 0], ["Ti", "1f", 0.5, 0, 0.5], ["F", "2i", 0.1291, 0.8669, 0.2731], ["F", "2i", 0.2769, 0.8725, 0.7376], ["F", "2i", 0.4034, 0.5526, 0.2765]], "relaxed_in": "r²SCAN+U (U = 1.4 eV on Ti)", "before_relaxation": {"source": "a calculated one from the Alexandria database", "space_group": "Fm-3m", "cell": {"a": 8.552}, "sites": [["Pu", "4a", 0, 0, 0], ["Ti", "4b", 0.5, 0.5, 0.5], ["F", "24e", 0.2702, 0, 0]]}}, "values": {"formation_energy_eV_per_atom": -3.854, "energy_above_hull_meV_per_atom": 92, "band_gap_eV": 1.1, "gap_is_direct": true, "least_direct_gap_eV": 1.1, "density_g_per_cm3": 5.24, "volume_Å3_per_atom": 16.07, "magnetic_order": "ferromagnetic", "kind_of_order_is_decided_in_this_method": false, "net_moment_μB_per_formula_unit": 6.0, "formation_energy_with_spin_orbit_eV_per_atom": -3.834, "band_gap_with_spin_orbit_eV": 0.91, "dimensions_of_bonding": 3, "is_polar": false, "nearest_neighbours_Å": {"Ti–F": 1.94, "Pu–F": 2.28}, "neighbours": {"Pu": "6 F (4 at 2.28 and 2 at 2.35 Å) [PuF₆ octahedron, angles 86 to 94°]", "Ti": "6 F (2 at 1.94 and 4 at 2.00 Å) [TiF₆ octahedron]", "F1": "1 Ti at 2.00 Å and 1 Pu at 2.28 Å", "F2": "1 Ti at 2.00 Å and 1 Pu at 2.28 Å", "F3": "1 Ti at 1.94 Å and 1 Pu at 2.35 Å"}, "lowest_mixture_of_other_formulas": [{"formula": "PuF3", "space_group": "P6_3cm", "share_of_atoms": 0.5, "formation_energy_eV_per_atom": -4.209, "structure_is_by_analogy": true}, {"formula": "TiF3", "space_group": "C2/c", "share_of_atoms": 0.5, "formation_energy_eV_per_atom": -3.682, "structure_is_from": "the Materials Project"}], "energy_above_that_mixture_meV_per_atom": 92}, "notes_on_the_results": {"notes": ["The crystal's relaxation moved far from the starting structure.", "The crystal's relaxation began in space group Fm-3m with 8 atoms in the primitive cell, and didn't keep that symmetry.", "Through its 6 F, Pu shares corners with 6 Ti. Through its 6 F, Ti shares corners with 6 Pu.", "The formation energy is relative to distorted δ-Pu (not its usual form, antiferromagnetic in r²SCAN, unlike the real metal), Ti's fitted energy and F₂'s fitted energy.", "The magnetic order is undecided, since the lowest states are too close to rank with confidence.", "Occupations of the d shells' natural orbitals, out of 1 for each spin, with U = 1.4 eV on Ti: Ti, majority 0.98, 0.20, 0.16, 0.10, 0.09 and minority 0.18, 0.16, 0.08 × 2, 0.06.", "The electrons with a U may settle in several states, and this is the lowest that a search found in this cell. The orbitals with a U have less symmetry than the starting structure, and the atoms were free to follow.", "The band gap is direct, at the zone-boundary point k = (0, 0, 0.5). Both edges of the gap belong to the majority spin. The valence bands are as high at the zone-boundary point k = (0.5, −0.5, 0), to within 0.01 eV. r²SCAN puts the filled 5f levels of plutonium too high and the empty ones too low, so the real gap may be much wider than r²SCAN's, as it was by 1.5 to 2 eV in our tests of three dioxides. Here k is in the reciprocal axes of the conventional cell."]}, "run_times": {"relaxation_and_ground_state": ["The learned potential PET-OMat, first guess at the structure, which DFT may not use (8 atoms): 8 s on 4 vCPUs (AMD EPYC).", "r²SCAN+U single point, 21 runs (spin-polarised): from 15 s (8 atoms, 4×4×4 k-mesh) to 5.2 min (16 atoms, 24 k-points, light settings) on 4 vCPUs (Intel Xeon), summing to 31 min.", "r²SCAN+U single point, 9 runs (spin-polarised): from 27 s (32 atoms, 12 k-points, light settings) to 20 min (32 atoms, 54 k-points) on 16 vCPUs, summing to 49 min.", "r²SCAN+U search for the lowest filling of the orbitals, 3 runs (8 atoms, spin-polarised, light settings): from 31 s (3×3×3 k-mesh) to 4.5 min (16 k-points) on 4 vCPUs (Intel Xeon), summing to 7.2 min.", "r²SCAN+U relaxation, 2 runs (8 atoms, 4×4×4 k-mesh, spin-polarised): 1.7 min (6 steps) and 2.3 min (7 steps) on 4 vCPUs (Intel Xeon).", "r²SCAN+U relaxation, 7 runs (spin-polarised): from 79 s (8 atoms, 4×4×4 k-mesh, 6 steps) to 33 min (16 atoms, 36 k-points, 17 steps) on 16 vCPUs, summing to 83 min.", "r²SCAN+U relaxation, 2 runs (spin-polarised, 5 steps): 12 min (16 atoms, 108 k-points) and 66 min (32 atoms, 54 k-points) on 32 vCPUs (Intel Xeon).", "r²SCAN+U relaxation, unconverged (8 atoms, 4×4×4 k-mesh, spin-polarised, 30 steps): 35 min on 4 vCPUs (Intel Xeon).", "r²SCAN+U relaxation, unconverged, 3 runs (spin-polarised, 30 steps): from 10 min (16 atoms, 64 k-points) to 22 min (8 atoms, 6×6×6 k-mesh) on 16 vCPUs, summing to 50 min.", "r²SCAN+U relaxation, with its SCF unconverged, 3 runs (16 atoms, 36 k-points, spin-polarised): 41 s to 2.5 min each on 16 vCPUs, summing to 5.0 min.", "r²SCAN+U single point with band energies, 3 runs (8 atoms, 6×6×6 k-mesh, spin-polarised): from 46 s (bands at 46 k-points) to 62 s (bands at 259 k-points) on 16 vCPUs (Intel Xeon), summing to 2.8 min.", "r²SCAN+U single point with band energies (8 atoms, 48 k-points, bands at 19 k-points, spin-polarised): 46 s on 4 vCPUs (Intel Xeon).", "r²SCAN+U+SOC single point with band energies, 2 runs (8 atoms, 48 k-points): 83 s (bands at 19 k-points) and 3.0 min (with a search for the band edges over many further k-points) on 16 vCPUs (Intel Xeon).", "Together these used 98 vCPU-hours."]}}